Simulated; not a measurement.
{"material": "amorphous ScYO₃ on monolayer WSe₂", "family": "amorphous insulators on monolayer channels", "design": {"channel": "WSe2", "host": "Sc", "guest": "Y", "share": 0.5, "nitrogen": 0}, "what": "one cell of amorphous ScYO₃", "formula": "Sc20Y20O60", "method": "Quenched from the melt with the learned potential PET-MAD, which also gave the vibrations, and relaxed with its cell in r²SCAN (our DFT code). The gap with vibrations is from one snapshot, so its difference from the gap at rest is noisy. A gap is at Γ. It passes over one filled level for every 20 anions, and up to as many empty ones that are spread over fewer than ten atoms. The optical permittivity is from r²SCAN in VASP.", "check_against_measurements": {"summary": "This method failed its check, against 20 barriers for holes by photoemission on MoS₂ and WS₂ of one or more layers. A change of insulator was 1.31 eV off (root mean square), where 0.5 was allowed and predicting no change gives 1.28. The values were 1.0 eV off, and the worst, one each of TiO₂ and ZnO, 2.5 eV. Three changes of channel on silica were 0.95 eV off, against 0.57. Six conduction edges by internal photoemission were from 0.4 eV too low to 1.4 eV too high. These figures are from before hydrogen was tethered to the anions in the melt. The channel's gap, which the barrier for electrons subtracts, is unchecked, as are the density, the permittivity and the bonds.", "properties": {}}, "caveats": ["By our own rule, a cell is partly crystallised if its cations' strongest Bragg peak is over half a perfect crystal's. Glassy ones have 0.15 to 0.4 of it, and some lie between.", "The hybrid's gaps of these glasses can miss those of real films by about 2 eV either way. Silica's is 9.9 eV against a measured 8.9 (Afanas'ev and Stesmans, 2000)."], "quench_ps": 13.8, "partly_crystallised": true, "density_g_cm3": 4.362, "optical_permittivity_zz": 3.934, "gap_ev": {"r2scan": 3.86, "hse06": 4.881, "dielectric_dependent_pbe0": 5.659, "dielectric_dependent_pbe0_with_vibrations": 5.514}, "cations": {"Sc": {"anions_around": 5.5, "median_bond_angstrom": 2.094}, "Y": {"anions_around": 6.25, "median_bond_angstrom": 2.289}}, "largest_force_left_ev_angstrom": 0.035, "structure_from_learned_potential": {"lattice_angstrom": [[11.154, 0.0, 0.0], [0.0, 11.154, 0.0], [0.0, 0.0, 11.154]], "sites_fractional": [["Sc", 0.9856, 0.4403, 0.6494], ["O", 0.2167, 0.8763, 0.1923], ["O", 0.0255, 0.7333, 0.3598], ["Y", 0.0202, 0.3712, 0.3106], ["Sc", 0.17, 0.0292, 0.2958], ["Y", 0.6138, 0.8258, 0.4717], ["Y", 0.3997, 0.3467, 0.9362], ["Sc", 0.7914, 0.674, 0.6927], ["O", 0.9439, 0.5441, 0.0302], ["O", 0.9685, 0.2854, 0.1413], ["O", 0.6919, 0.5229, 0.1006], ["Sc", 0.2089, 0.8102, 0.0178], ["O", 0.4577, 0.9861, 0.2402], ["Y", 0.3355, 0.8828, 0.5827], ["O", 0.4572, 0.7242, 0.5202], ["Y", 0.5601, 0.3731, 0.1999], ["Sc", 0.2905, 0.5112, 0.1692], ["O", 0.6511, 0.785, 0.9724], ["Sc", 0.13, 0.2294, 0.0395], ["Y", 0.1833, 0.6408, 0.4392], ["O", 0.8878, 0.7972, 0.8033], ["O", 0.7316, 0.5796, 0.8334], ["Y", 0.3693, 0.5786, 0.6993], ["O", 0.1399, 0.5169, 0.2726], ["Y", 0.9042, 0.8812, 0.4055], ["Sc", 0.9293, 0.1998, 0.8208], ["O", 0.4466, 0.488, 0.0702], ["O", 0.6951, 0.8251, 0.6519], ["Y", 0.8147, 0.1529, 0.2552], ["Sc", 0.2009, 0.0239, 0.8421], ["Sc", 0.9656, 0.9719, 0.0816], ["O", 0.895, 0.2819, 0.6628], ["Y", 0.6541, 0.8874, 0.1419], ["O", 0.2205, 0.3856, 0.0556], ["Sc", 0.3862, 0.8082, 0.222], ["Sc", 0.5541, 0.0738, 0.3631], ["O", 0.5107, 0.4729, 0.8154], ["Sc", 0.663, 0.3859, 0.7792], ["O", 0.3758, 0.9935, 0.7406], ["O", 0.4101, 0.7669, 0.0546], ["Sc", 0.8232, 0.9389, 0.7084], ["O", 0.2709, 0.1935, 0.8999], ["O", 0.7071, 0.981, 0.3379], ["O", 0.566, 0.7461, 0.2749], ["O", 0.0545, 0.3231, 0.8692], ["Y", 0.0132, 0.1664, 0.542], ["Y", 0.8326, 0.7026, 0.9681], ["O", 0.8988, 0.0032, 0.5571], ["O", 0.3455, 0.2438, 0.6232], ["O", 0.7699, 0.7296, 0.4104], ["O", 0.7235, 0.2728, 0.132], ["O", 0.6276, 0.2323, 0.3503], ["Y", 0.1139, 0.5028, 0.9268], ["O", 0.0431, 0.0806, 0.9633], ["O", 0.62, 0.3084, 0.622], ["Y", 0.6748, 0.1549, 0.9746], ["Sc", 0.9041, 0.6143, 0.4531], ["O", 0.8826, 0.2616, 0.4072], ["O", 0.8143, 0.7557, 0.1647], ["O", 0.5108, 0.0031, 0.5202], ["O", 0.3318, 0.512, 0.5157], ["O", 0.9837, 0.0118, 0.2672], ["O", 0.7908, 0.0724, 0.8192], ["O", 0.5514, 0.0095, 0.0156], ["O", 0.5544, 0.2378, 0.8414], ["O", 0.2648, 0.4469, 0.8033], ["Y", 0.7255, 0.3633, 0.4762], ["O", 0.9383, 0.7464, 0.5832], ["Sc", 0.4566, 0.5749, 0.3966], ["Sc", 0.8327, 0.4001, 0.0582], ["O", 0.1896, 0.6333, 0.0587], ["Sc", 0.7182, 0.6259, 0.2541], ["O", 0.0921, 0.1201, 0.7232], ["Sc", 0.0611, 0.7464, 0.72], ["O", 0.1571, 0.847, 0.8362], ["O", 0.2193, 0.9566, 0.4515], ["O", 0.1234, 0.3324, 0.5979], ["Y", 0.2804, 0.3291, 0.4637], ["O", 0.6213, 0.4992, 0.3626], ["O", 0.4436, 0.7123, 0.8099], ["Y", 0.499, 0.1519, 0.6735], ["O", 0.7954, 0.0271, 0.0944], ["O", 0.7923, 0.3154, 0.9012], ["O", 0.4796, 0.2345, 0.084], ["O", 0.39, 0.4134, 0.3062], ["Y", 0.5484, 0.6145, 0.9551], ["O", 0.3296, 0.656, 0.2996], ["O", 0.0156, 0.8077, 0.0427], ["Sc", 0.2019, 0.2774, 0.7469], ["O", 0.2275, 0.1348, 0.16], ["O", 0.0202, 0.5783, 0.7654], ["Sc", 0.3881, 0.0816, 0.0918], ["O", 0.0432, 0.5092, 0.4902], ["O", 0.8142, 0.5173, 0.587], ["O", 0.3075, 0.9644, 0.9768], ["Y", 0.4688, 0.883, 0.8913], ["O", 0.2175, 0.7197, 0.6223], ["O", 0.8763, 0.5232, 0.2927], ["Y", 0.0202, 0.6574, 0.1795], ["O", 0.1367, 0.2146, 0.3842]]}, "structure_after_r2scan": {"lattice_angstrom": [[11.069, 0.139, 0.044], [0.139, 11.091, -0.018], [0.044, -0.018, 11.28]], "sites_fractional": [["Sc", 0.9841, 0.4421, 0.6498], ["O", 0.2138, 0.8791, 0.1896], ["O", 0.0228, 0.7342, 0.3599], ["Y", 0.0212, 0.3703, 0.3093], ["Sc", 0.169, 0.0313, 0.2953], ["Y", 0.6104, 0.8271, 0.4704], ["Y", 0.4013, 0.3459, 0.9365], ["Sc", 0.7893, 0.6755, 0.6942], ["O", 0.9448, 0.5431, 0.0316], ["O", 0.9704, 0.2861, 0.1413], ["O", 0.6913, 0.5219, 0.1023], ["Sc", 0.2093, 0.8086, 0.0171], ["O", 0.4574, 0.9884, 0.2379], ["Y", 0.3314, 0.8834, 0.5839], ["O", 0.4557, 0.7248, 0.5194], ["Y", 0.5607, 0.3734, 0.1992], ["Sc", 0.2899, 0.5106, 0.1694], ["O", 0.65, 0.7831, 0.9738], ["Sc", 0.1297, 0.2311, 0.0378], ["Y", 0.1817, 0.6427, 0.4394], ["O", 0.8857, 0.7974, 0.8017], ["O", 0.7343, 0.5802, 0.8338], ["Y", 0.3707, 0.5762, 0.7007], ["O", 0.1393, 0.5167, 0.2732], ["Y", 0.9017, 0.8849, 0.4064], ["Sc", 0.932, 0.198, 0.8204], ["O", 0.4472, 0.4861, 0.0703], ["O", 0.6924, 0.83, 0.65], ["Y", 0.8134, 0.1536, 0.2571], ["Sc", 0.2003, 0.0225, 0.844], ["Sc", 0.9692, 0.9749, 0.0841], ["O", 0.8937, 0.2844, 0.6649], ["Y", 0.6536, 0.8873, 0.142], ["O", 0.2215, 0.3857, 0.0545], ["Sc", 0.3853, 0.8086, 0.2206], ["Sc", 0.5516, 0.0763, 0.361], ["O", 0.5132, 0.4709, 0.8173], ["Sc", 0.6654, 0.3782, 0.7783], ["O", 0.377, 0.9922, 0.741], ["O", 0.4109, 0.7644, 0.0554], ["Sc", 0.8238, 0.9396, 0.7051], ["O", 0.2729, 0.1919, 0.9006], ["O", 0.7063, 0.9814, 0.3372], ["O", 0.5646, 0.7478, 0.2756], ["O", 0.0548, 0.3236, 0.8706], ["Y", 0.0156, 0.1669, 0.543], ["Y", 0.834, 0.7034, 0.9664], ["O", 0.8992, 0.007, 0.557], ["O", 0.348, 0.244, 0.6242], ["O", 0.7694, 0.7325, 0.4081], ["O", 0.7255, 0.2722, 0.1313], ["O", 0.6291, 0.2329, 0.3493], ["Y", 0.1145, 0.5035, 0.927], ["O", 0.0434, 0.0815, 0.9624], ["O", 0.6208, 0.3048, 0.6215], ["Y", 0.6758, 0.1531, 0.9762], ["Sc", 0.9031, 0.6159, 0.4536], ["O", 0.884, 0.2621, 0.4069], ["O", 0.8135, 0.7524, 0.1635], ["O", 0.5064, 0.0056, 0.5156], ["O", 0.3332, 0.5131, 0.517], ["O", 0.9827, 0.0139, 0.2683], ["O", 0.7929, 0.0727, 0.8176], ["O", 0.5519, 0.0078, 0.0129], ["O", 0.5568, 0.235, 0.8395], ["O", 0.2666, 0.445, 0.8037], ["Y", 0.7245, 0.3636, 0.477], ["O", 0.9363, 0.7483, 0.5837], ["Sc", 0.4551, 0.5752, 0.3967], ["Sc", 0.8336, 0.3987, 0.0568], ["O", 0.1896, 0.6324, 0.0596], ["Sc", 0.7182, 0.6247, 0.2545], ["O", 0.0932, 0.1199, 0.7238], ["Sc", 0.0602, 0.7466, 0.7198], ["O", 0.1566, 0.8452, 0.837], ["O", 0.2156, 0.9566, 0.4508], ["O", 0.124, 0.3311, 0.6011], ["Y", 0.2803, 0.331, 0.4669], ["O", 0.6216, 0.4994, 0.3624], ["O", 0.4409, 0.7096, 0.8117], ["Y", 0.5018, 0.1475, 0.6739], ["O", 0.7955, 0.0256, 0.0959], ["O", 0.7927, 0.313, 0.9029], ["O", 0.4832, 0.2332, 0.0829], ["O", 0.3895, 0.4127, 0.3072], ["Y", 0.5495, 0.6119, 0.957], ["O", 0.3279, 0.6576, 0.2993], ["O", 0.0138, 0.8088, 0.0423], ["Sc", 0.2045, 0.2766, 0.7481], ["O", 0.2251, 0.1358, 0.1586], ["O", 0.0214, 0.5787, 0.765], ["Sc", 0.3883, 0.0819, 0.0888], ["O", 0.0453, 0.5083, 0.4902], ["O", 0.8124, 0.5202, 0.5855], ["O", 0.3069, 0.9626, 0.9767], ["Y", 0.4707, 0.8809, 0.8905], ["O", 0.2162, 0.7212, 0.6206], ["O", 0.8771, 0.5243, 0.2944], ["Y", 0.0173, 0.6584, 0.1801], ["O", 0.1402, 0.2145, 0.3865]]}, "run_times": ["r²SCAN and HSE06 on the channel in our DFT code, 2 runs (3 to 12 atoms): 24 to 45 s each on 16 vCPUs (AMD EPYC, Intel Xeon).", "melt, quench and vibrations of the glass with PET-MAD, 6 runs (100 atoms): 1,968 to 2,043 s each on 4 vCPUs (AMD EPYC).", "r²SCAN relaxation of the glass in our DFT code, 6 runs (100 atoms): 74 to 296 s each on 16 vCPUs (AMD EPYC).", "levels of the glass in our DFT code, once with HSE06 and twice with dielectric-dependent PBE0, 6 runs (100 atoms): 212 to 437 s each on 16 vCPUs (AMD EPYC, Intel Xeon).", "melt and quench of the film with PET-MAD, 16 runs (132 atoms): 1,889 to 3,688 s each on 4 vCPUs (AMD EPYC).", "relaxation of the sheet on the film with PET-MAD and D3, 16 runs (168 atoms): 453 to 972 s each on 4 vCPUs (AMD EPYC).", "r²SCAN+rVV10 relaxation of the stack in our DFT code, 16 runs (168 atoms): 81 to 257 s each on 16 vCPUs (AMD EPYC, Intel Xeon)."]}